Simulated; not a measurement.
{"formula": "AgGeS2", "space_group": "Pmn2_1", "property": "phonon spectrum", "method": {"name": "harmonic phonons by finite displacements in r²SCAN", "program": "Our DFT code for the forces and phonopy 4.13 for the interpolation, with our own scripts for the force constants and sums", "known_error": "In our tests of r²SCAN, 11 of 136 crystals with a measured structure had an imaginary mode, and in 7 crystals whose lowest mode was at 20i to 73i cm⁻¹, VASP's lay within 9 cm⁻¹ of it."}, "notes": ["The force constants are from frozen waves at 8 distinct wavevectors, on a superlattice that is at least 9 Å across.", "The electrons are smeared by 0.15 eV, which weakens any anomaly that comes from the Fermi surface.", "The zone's boundary is listed only where a wave doubles the cell.", "In a metal an imaginary mode can depend on the functional: in our test on a compound without moments, one of about 70i cm⁻¹ in r²SCAN was a real 75 in PBEsol.", "The k-points can move a metal's low modes far: in our tests a denser mesh raised one by half in one metal, and made a large imaginary one real in another.", "The dispersion's lines are in the reciprocal axes of the conventional cell, and run from Γ up to the wave that doubles the primitive cell. A point with * is interpolated, which is least sure for the lowest branches, and can make a real mode imaginary. On a superlattice under 10 Å across, a low mode with * can be off by half or more, as one was in our test of HfVGe.", "A negative frequency is an imaginary one.", "Wavevectors q are in the reciprocal axes of the conventional cell."], "caution": "Some of these results are doubtful; see the notes after them.", "structure": {"cell": {"a": 4.599, "b": 7.827, "c": 4.834}, "sites": [["Ag", "2a", 0, 0.1326, 0], ["Ge", "2a", 0, 0.6204, 0.0307], ["S", "2a", 0, 0.392, 0.3576], ["S", "2a", 0, 0.8546, 0.2871]], "relaxed_in": "r²SCAN", "starting_structure": "a calculated one from the Alexandria database"}, "values": {"has_imaginary_modes": true, "most_imaginary_frequency_cm-1": -148, "most_imaginary_at": "q = (1/2, 1/2, 0)", "highest_frequency_cm-1": 386, "optical_frequencies_at_gamma_cm-1": [35, 45, 49, 64, 66, 86, 104, 126, 131, 186, 194, 204, 218, 231, 238, 242, 260, 288, 293, 358, 381], "frequencies_at_zone_boundary_cm-1": {"q = (1/2, 1/2, 0)": [-148, -148, 25, 25, 46, 46, 66, 66, 109, 109, 126, 126, 179, 179, 194, 194, 226, 226, 242, 242, 291, 291, 372, 372], "q = (1/2, 0, 0)": [-145, -145, 29, 29, 39, 39, 63, 63, 106, 106, 126, 126, 177, 177, 198, 198, 220, 220, 246, 246, 291, 291, 371, 371], "q = (1/2, 1/2, 1/2)": [-140, -140, 19, 19, 44, 44, 71, 71, 112, 112, 135, 135, 170, 170, 202, 202, 217, 217, 245, 245, 287, 287, 369, 369], "q = (1/2, 0, 1/2)": [-137, -137, 19, 19, 39, 39, 66, 66, 109, 109, 131, 131, 179, 179, 204, 204, 211, 211, 246, 246, 287, 287, 368, 368], "q = (0, 1/2, 0)": [20, 32, 37, 40, 53, 62, 63, 69, 80, 103, 123, 125, 180, 194, 211, 218, 232, 240, 241, 259, 284, 300, 360, 386], "q = (0, 0, 1/2)": [36, 36, 39, 39, 53, 53, 81, 81, 88, 88, 121, 121, 176, 176, 223, 223, 224, 224, 256, 256, 290, 290, 370, 370], "q = (0, 1/2, 1/2)": [36, 36, 42, 42, 50, 50, 81, 81, 86, 86, 125, 125, 177, 177, 223, 223, 224, 224, 256, 256, 289, 289, 371, 371]}, "dispersion_cm-1": {"(ζ, 0, 0)": {"ζ = 0": [0, 0, 0, 35, 45, 49, 64, 66, 86, 104, 126, 131, 186, 195, 204, 218, 231, 238, 242, 260, 288, 293, 358, 381], "ζ = 1/8*": [-23, -6, 35, 37, 43, 49, 59, 75, 84, 103, 124, 137, 186, 194, 199, 200, 231, 233, 240, 257, 289, 293, 359, 381], "ζ = 1/4*": [-51, -45, 29, 34, 41, 46, 50, 51, 86, 109, 119, 147, 166, 185, 192, 195, 220, 231, 243, 252, 290, 292, 362, 378], "ζ = 3/8*": [-121, -120, 30, 31, 39, 40, 54, 63, 92, 117, 123, 131, 169, 181, 196, 196, 218, 225, 245, 248, 291, 292, 366, 375], "ζ = 1/2": [-145, -145, 29, 29, 39, 39, 63, 63, 106, 106, 126, 126, 177, 177, 198, 198, 220, 220, 246, 246, 291, 291, 371, 371]}, "(0, ζ, 0)": {"ζ = 0": [0, 0, 0, 35, 45, 49, 64, 66, 86, 104, 126, 131, 186, 195, 204, 218, 231, 238, 242, 260, 288, 293, 358, 381], "ζ = 1/8*": [8, 10, 22, 35, 45, 50, 65, 65, 85, 104, 125, 131, 185, 195, 205, 218, 231, 238, 242, 260, 287, 294, 358, 382], "ζ = 1/4*": [14, 20, 36, 38, 47, 52, 64, 66, 84, 103, 124, 129, 183, 195, 207, 218, 231, 239, 242, 259, 286, 297, 359, 384], "ζ = 3/8*": [18, 28, 37, 41, 51, 59, 63, 68, 82, 103, 123, 126, 181, 194, 210, 218, 232, 239, 241, 259, 284, 299, 359, 385], "ζ = 1/2": [20, 32, 37, 40, 53, 62, 63, 69, 80, 103, 123, 125, 180, 194, 211, 218, 232, 240, 241, 259, 284, 300, 360, 386]}, "(0, 0, ζ)": {"ζ = 0": [0, 0, 0, 35, 45, 49, 64, 66, 86, 104, 126, 131, 186, 195, 204, 218, 231, 238, 242, 260, 288, 293, 358, 381], "ζ = 1/8*": [14, 17, 26, 35, 44, 50, 66, 66, 85, 102, 124, 132, 184, 190, 209, 219, 231, 234, 246, 259, 288, 292, 359, 381], "ζ = 1/4*": [25, 29, 36, 42, 45, 51, 69, 74, 84, 97, 119, 131, 181, 184, 215, 220, 229, 229, 250, 258, 289, 292, 361, 378], "ζ = 3/8*": [32, 36, 36, 41, 50, 53, 74, 84, 86, 90, 116, 128, 177, 179, 220, 222, 226, 227, 254, 257, 289, 291, 366, 375], "ζ = 1/2": [36, 36, 39, 39, 53, 53, 81, 81, 88, 88, 121, 121, 176, 176, 223, 223, 224, 224, 256, 256, 290, 290, 370, 370]}}, "density_of_states": {"bin_width_cm-1": 20, "percent_of_modes": [1, 10, 10, 6, 4, 6, 6, 1, 5, 8, 5, 7, 8, 0, 8, 0, 0, 0, 7, 1], "percent_imaginary": 5.7}, "mean_frequency_cm-1": null, "zero_point_energy_meV_per_atom": null, "vibrational_entropy_J_per_K_mol_atoms": null, "isochoric_heat_capacity_J_per_K_mol_atoms": null}, "ground_state": {"method": "r²SCAN", "program": "our DFT code", "energy_above_hull_meV_per_atom": 104, "magnetic_order": "none"}, "notes_on_the_results": {"notes": ["The imaginary modes weren't calculated again with more k-points, although too few can make one where the bands are steep.", "There are imaginary modes at 4 of the 8 wavevectors that were calculated. The lowest calculated mode is 148i cm⁻¹ at q = (1/2, 1/2, 0). It has 86% of its kinetic energy on S and 12% on Ge, and moves the atoms mostly along a. S moves furthest. So the crystal, as calculated, would distort at 0 K, unless zero-point motion prevents it. Heat can make such a structure stable, which harmonic phonons can't show.", "The sums over the modes don't count as values, since they need every mode to be real. With every imaginary mode, which is 5.7% of all, taken as a real one of the same size, the sums over the zone give a mean frequency of 163 cm⁻¹, a zero-point energy of 30.3 meV per atom, and at 298 K an entropy of 38.7 and a heat capacity of 23.3 J/(K·mol of atoms). The lowest gap in the spectrum runs from 147 to 165 cm⁻¹."]}, "run_times": {"this_property": ["Our DFT code, r²SCAN single point (8 atoms, 512 k-points): 64 s on 4 vCPUs (Intel Xeon).", "Our DFT code, r²SCAN single point, 64 runs: from 12 s (8 atoms, 512 k-points) to 69 s (16 atoms, 256 k-points) on 16 vCPUs, summing to 37 min.", "phonopy, phonon spectrum and thermal properties from given force constants (8 atoms): 2 s on 4 vCPUs (AMD EPYC).", "phonopy, phonon density of states from given force constants (8 atoms): 2 s on 4 vCPUs (AMD EPYC).", "phonopy, phonon dispersion from given force constants (8 atoms): 1 s on 4 vCPUs (AMD EPYC).", "Together these used 9.8 vCPU-hours."]}}